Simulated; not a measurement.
{"material": "amorphous Si₄₁H₂₉N₂₅C₅ at 1.886 g/cm³", "family": "covalent amorphous films", "design": {"base": "Si", "second": "N", "second_percent": 25, "third": "H", "third_percent": 29, "fourth": "C", "fourth_percent": 5, "packing": 76}, "nominal_atomic_percent": {"C": 5.0, "H": 29.0, "N": 25.0, "Si": 41.0}, "method": "One cell of this glass, which learned potentials quenched from the melt and DFT then relaxed. One cell's values scatter about the glass's. Springs hindered gas molecules from forming while it was hot, and where there is Si they also hinder any O from bonding to C or H. The density is an input. So fast a quench leaves far more dangling bonds than a real film has, and the composition may really crystallise or unmix. VASP then calculated the cells in r²SCAN+rVV10 at one k-point, without spin. A cell counts as relaxed if no force is over 0.15 eV/Å. A learned potential proposes how the ions follow a strain or a field, and directions in which it slides are pinned. That can leave one cell's modulus a fifth too high. The moduli are Voigt's averages, an upper bound. Neighbours are counted within 0.4 Å of the sum of their covalent radii but not across four-membered rings, and their means are over the atoms other than hydrogen. The mean bond length averages each kind of bond's median, and leaves out bonds to hydrogen. The formation energy is from the elements' crystals and molecules, whose runs had their own cutoff and k-meshes, with no correction. The electrons' responses are plain r²SCAN's. The spectrum is of independent electrons on a finer mesh, with the empty bands raised by HSE06's shift. The index is at 633 nm, from ε∞ in a finite field, with that spectrum's dispersion. A defect's absorption can pull a cell's index below √ε∞.", "check_against_measurements": {"summary": "Against measurements on deposited films, at their measured densities, this method's mean error, and its root-mean-square error in a change, were: Young's modulus 15% high and 31% (9 cases, and 4 with no value); index 31% high and 76% (10 cases, and 7 with no value); dielectric constant κ 4% low and 23% (13 cases, and 1 with no value). Over amorphous materials of all sorts, they were 1% high and 2% for 50 bond lengths, and 1% high and 13% for 53 coordination numbers. The index did no better than predicting no change. No formation energy or thermal conductivity was compared.", "properties": {"Young's modulus": {"bar": "missed, with an error in a change of 31%, against a bar of 22% and 143% for predicting no change", "least_change_taken_as_resolved": "37%"}, "dielectric constant κ": {"bar": "missed, with an error in a change of 23%, against a bar of 15% and 40% for predicting no change", "least_change_taken_as_resolved": "27%"}, "mean bond length": {"bar": "missed, with an error in a change of 2.7% among films, against a bar of 2% and 22% for predicting no change", "least_change_taken_as_resolved": "4%"}, "mean coordination number": {"bar": "missed, with an error in a change of 13% (15% among films), against a bar of 10% and 69% for predicting no change", "least_change_taken_as_resolved": "17%"}}, "failed": {"refractive index": "an error in a change of 76%, against a bar of 3.5% and 18% for predicting no change"}}, "atoms_in_the_cell": {"C": 6, "H": 36, "N": 32, "Si": 51}, "density_g_per_cm3": 1.886, "youngs_modulus_gpa": 65.933, "mean_coordination": 3.528, "mean_bond_length_angstrom": 1.943, "formation_energy_ev_per_atom": -0.368, "pressure_gpa": -2.619, "bulk_modulus_gpa": 39.975, "shear_modulus_gpa": 26.909, "failures": [], "structure_from_the_learned_potential": {"cubic_cell_side_angstrom": 12.053, "positions_angstrom": {"C": [[6.931, 5.498, 8.677], [1.249, 5.669, 8.644], [0.243, 7.856, 3.032], [0.228, 4.975, 7.749], [0.85, 11.208, 7.826], [5.908, 5.119, 7.739]], "H": [[2.13, 2.394, 0.599], [3.796, 9.384, 2.086], [4.941, 4.897, 8.198], [9.378, 6.042, 10.46], [0.809, 6.012, 9.575], [11.929, 11.548, 8.199], [1.34, 7.808, 11.318], [0.493, 9.976, 11.861], [3.274, 1.511, 9.624], [8.112, 3.342, 11.662], [5.917, 4.206, 1.256], [2.501, 11.308, 1.787], [3.371, 4.497, 6.748], [1.715, 6.519, 8.147], [11.806, 4.15, 8.291], [6.623, 5.158, 9.669], [0.796, 4.478, 6.951], [6.445, 2.318, 7.59], [4.666, 7.107, 9.844], [6.244, 2.725, 9.96], [11.083, 2.804, 0.452], [11.025, 6.767, 9.65], [11.367, 7.476, 2.6], [1.77, 2.794, 7.275], [2.045, 4.967, 8.913], [11.765, 1.85, 8.565], [9.62, 4.945, 0.616], [9.858, 8.851, 1.408], [0.083, 8.905, 3.295], [5.605, 11.82, 9.768], [11.964, 0.025, 0.098], [3.652, 9.825, 9.895], [8.747, 6.452, 2.487], [2.399, 11.293, 11.366], [9.011, 11.125, 7.16], [1.011, 7.84, 2.257]], "N": [[2.256, 10.368, 5.388], [0.786, 5.136, 4.048], [8.153, 6.454, 5.073], [10.56, 4.399, 5.608], [7.02, 7.896, 7.13], [10.718, 2.891, 11.555], [5.051, 7.728, 9.14], [9.367, 5.076, 10.118], [9.723, 1.622, 6.391], [6.992, 10.233, 5.692], [3.47, 0.191, 7.079], [7.822, 3.463, 5.254], [9.477, 8.825, 6.081], [5.152, 9.988, 7.71], [2.33, 1.136, 9.553], [2.224, 7.455, 5.176], [2.507, 1.479, 0.378], [5.503, 0.414, 8.986], [11.57, 7.106, 5.756], [4.523, 8.381, 5.616], [10.893, 1.604, 9.031], [2.58, 8.834, 7.783], [9.371, 11.375, 4.647], [8.24, 1.187, 9.156], [0.117, 0.477, 11.263], [5.904, 5.065, 6.425], [9.458, 6.278, 7.448], [11.62, 8.733, 8.04], [9.044, 3.541, 7.81], [1.343, 1.908, 7.022], [0.006, 0.236, 5.276], [6.545, 5.393, 3.569]], "Si": [[6.74, 7.444, 8.776], [8.658, 9.748, 1.429], [4.292, 4.803, 5.618], [4.673, 3.031, 4.084], [5.322, 4.702, 2.533], [7.262, 1.379, 0.516], [10.387, 0.717, 5.0], [10.641, 2.12, 3.085], [2.843, 8.836, 6.036], [8.769, 5.06, 8.516], [11.218, 8.738, 6.356], [7.885, 10.25, 11.288], [9.439, 4.053, 11.504], [5.025, 11.712, 7.522], [8.389, 1.73, 2.542], [5.571, 10.141, 11.918], [2.882, 1.488, 3.914], [0.896, 1.783, 5.341], [8.544, 7.406, 6.441], [6.611, 1.721, 8.93], [3.402, 11.733, 5.391], [3.714, 6.404, 2.376], [8.49, 8.403, 10.093], [11.712, 3.765, 4.468], [8.712, 10.38, 5.916], [6.113, 11.815, 5.394], [0.572, 8.973, 10.782], [4.72, 8.42, 1.418], [10.819, 1.373, 10.729], [1.833, 0.582, 11.116], [10.966, 5.76, 6.672], [0.711, 6.872, 4.534], [7.642, 6.77, 3.425], [6.286, 11.033, 3.164], [4.06, 9.08, 8.688], [5.431, 0.006, 1.219], [3.164, 0.588, 1.718], [1.954, 4.675, 2.818], [9.478, 1.877, 8.138], [8.603, 0.466, 10.764], [3.844, 6.97, 4.683], [8.587, 11.507, 3.057], [6.918, 2.14, 4.442], [2.024, 0.58, 7.942], [5.938, 9.069, 6.449], [1.092, 9.498, 8.531], [0.602, 10.8, 5.981], [6.757, 8.787, 2.535], [10.79, 8.215, 9.521], [7.175, 5.038, 5.128], [9.316, 3.293, 6.113]]}}, "structure_relaxed_by_dft": {"cubic_cell_side_angstrom": 12.053, "positions_angstrom": {"C": [[6.968, 5.505, 8.715], [1.241, 5.685, 8.661], [0.24, 7.848, 3.02], [0.256, 4.974, 7.739], [0.857, 11.226, 7.81], [5.941, 5.086, 7.787]], "H": [[2.121, 2.417, 0.55], [3.848, 9.432, 2.255], [4.98, 4.841, 8.248], [10.211, 5.806, 10.116], [0.776, 6.0, 9.595], [11.921, 11.552, 8.169], [1.318, 7.74, 11.209], [0.59, 9.897, 11.912], [3.098, 1.734, 9.635], [8.122, 3.529, 11.557], [5.886, 4.154, 1.287], [2.424, 11.315, 1.8], [3.4, 4.513, 6.812], [1.682, 6.563, 8.183], [11.858, 4.111, 8.246], [6.675, 5.171, 9.72], [0.843, 4.536, 6.912], [6.373, 2.345, 7.626], [4.673, 7.078, 9.817], [6.226, 2.743, 10.011], [11.079, 2.78, 0.481], [11.065, 6.846, 9.643], [11.362, 7.456, 2.599], [1.684, 2.835, 7.271], [2.062, 5.007, 8.93], [11.736, 1.862, 8.586], [9.738, 4.99, 0.604], [9.912, 8.856, 1.51], [0.071, 8.899, 3.286], [5.451, 11.883, 9.872], [11.897, 11.882, 12.039], [3.604, 9.805, 9.892], [8.684, 6.438, 2.444], [2.375, 11.284, 11.317], [9.052, 11.124, 7.191], [1.005, 7.832, 2.237]], "N": [[2.282, 10.378, 5.387], [0.796, 5.121, 3.999], [8.15, 6.438, 5.072], [10.576, 4.395, 5.606], [7.034, 7.902, 7.13], [10.706, 2.867, 11.584], [5.06, 7.716, 9.127], [9.524, 5.05, 10.054], [9.727, 1.619, 6.387], [7.004, 10.254, 5.729], [3.476, 0.204, 7.091], [7.819, 3.444, 5.228], [9.479, 8.823, 6.069], [5.147, 9.98, 7.718], [2.239, 1.192, 9.545], [2.241, 7.449, 5.158], [2.452, 1.475, 0.359], [5.483, 0.419, 9.031], [11.593, 7.093, 5.754], [4.531, 8.384, 5.619], [10.855, 1.629, 9.04], [2.571, 8.833, 7.769], [9.376, 11.374, 4.66], [8.206, 1.205, 9.168], [0.064, 0.404, 11.227], [5.918, 5.054, 6.47], [9.473, 6.271, 7.433], [11.6, 8.77, 8.041], [9.007, 3.54, 7.77], [1.346, 1.923, 6.977], [0.019, 0.234, 5.251], [6.511, 5.393, 3.591]], "Si": [[6.767, 7.466, 8.784], [8.674, 9.699, 1.487], [4.301, 4.82, 5.659], [4.651, 3.04, 4.113], [5.293, 4.696, 2.55], [7.187, 1.267, 0.521], [10.394, 0.72, 5.006], [10.636, 2.08, 3.049], [2.844, 8.836, 6.027], [8.797, 5.059, 8.511], [11.213, 8.716, 6.354], [7.803, 10.24, 11.409], [9.498, 4.109, 11.489], [5.032, 11.715, 7.566], [8.353, 1.696, 2.544], [5.429, 10.19, 11.812], [2.901, 1.462, 3.913], [0.915, 1.787, 5.292], [8.553, 7.399, 6.432], [6.566, 1.739, 8.968], [3.446, 11.725, 5.406], [3.747, 6.463, 2.359], [8.475, 8.356, 10.221], [11.675, 3.741, 4.421], [8.722, 10.387, 5.941], [6.105, 11.839, 5.444], [0.588, 8.967, 10.767], [4.731, 8.532, 1.438], [10.783, 1.358, 10.735], [1.782, 0.568, 11.098], [10.98, 5.745, 6.666], [0.73, 6.867, 4.518], [7.619, 6.762, 3.435], [6.283, 10.985, 3.201], [4.049, 9.066, 8.688], [5.352, 11.992, 1.27], [3.11, 0.588, 1.706], [1.885, 4.726, 2.682], [9.449, 1.885, 8.131], [8.566, 0.447, 10.754], [3.868, 6.984, 4.682], [8.579, 11.482, 3.077], [6.894, 2.11, 4.458], [2.012, 0.612, 7.926], [5.942, 9.075, 6.457], [1.094, 9.519, 8.521], [0.628, 10.811, 5.966], [6.785, 8.767, 2.58], [10.754, 8.289, 9.531], [7.167, 5.019, 5.139], [9.321, 3.286, 6.082]]}}, "run_times": ["melt and quenches on learned NEPs in LAMMPS, and an anneal on PET-MAD-S 1.6, 6 runs (122 to 127 atoms): 6,222 to 6,476 s each on 4 vCPUs (AMD EPYC).", "r²SCAN+rVV10 relaxation in VASP, 6 runs (122 to 127 atoms): 825 to 2,055 s each on 16 vCPUs (AMD EPYC, Intel Xeon).", "r²SCAN response to a field in VASP, 4 runs (122 to 127 atoms): 779 to 2,427 s each on 16 vCPUs (AMD EPYC, Intel Xeon).", "r²SCAN response to a field in VASP (again, by damped steps, as the Born charges had missed their sum rule), 3 runs (122 to 127 atoms): 3,155 to 8,214 s each on 16 vCPUs (AMD EPYC).", "r²SCAN+rVV10 force constants in VASP, 4 runs (122 to 127 atoms): 869 to 928 s each on 16 vCPUs (AMD EPYC).", "r²SCAN+rVV10 elastic constants in VASP, 6 runs (122 to 127 atoms): 1,545 to 2,077 s each on 16 vCPUs (AMD EPYC).", "HSE06 levels in VASP, 4 runs (122 to 127 atoms): 114 to 218 s each on 16 vCPUs (AMD EPYC).", "r²SCAN optical spectrum in VASP, 4 runs (122 to 127 atoms): 632 to 1,231 s each on 16 vCPUs (AMD EPYC)."]}